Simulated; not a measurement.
{"formula": "V2CrNi6", "space_group": "C2/m", "property": "relaxed structure and formation energy", "method": {"name": "r²SCAN", "program": "dft", "known_error": "On magnetic metals in our tests, it missed measured formation enthalpies by 0.08 eV per atom and volumes by 2% on average. Its competing phases and elements may have used any of our builds. Put on one zero, their energies agreed within 0.13 meV per atom in nine of ten, but about one magnetic run in fifty ended in another state."}, "notes": ["A learned potential took the relaxation's first steps, and DFT finished it. No distortion of lower symmetry was looked for, except any that an order of spins or orbitals brings, so the crystal may be unstable against one.", "The hull is built from a list of measured and predicted phases of these elements, in the same method. Most of those were relaxed by a learned potential and then loosely by DFT, which in a few left the potential's cell as it was.", "In our tests the cohesive energies of 22 transition metals missed by 0.4 eV per atom on average, and a compound carries its elements' errors in proportion.", "The states at the Fermi level are averaged over about 0.1 eV.", "A label such as Ni1 counts that element's sites, in the structure's order.", "The formation energy is relative to bcc V, antiferromagnetic bcc Cr and ferromagnetic fcc Ni.", "Our list of phases has no other structure of this formula, so none was compared.", "r²SCAN puts the magnetic metals Cr, Fe and Co too low in energy beside many of their compounds, so one that has been made can seem unstable, most of all where that element is among its competing phases. In our tests, the formation energies of CoSb, Co₂P, Zr₂Co, HfCo₂, FeGe, FeSi and Cr₃Si lay about 0.1 to 0.2 eV per atom above measured ones, but those of Pt's alloys with Cr or Fe (CrPt₃, FePt, FePt₃ and Fe₃Pt) lay about as far below.", "r²SCAN can give a metal moments that are too large, or that the real one lacks, and can choose the wrong order."], "values": {"formation_energy_eV_per_atom": -0.104, "energy_above_hull_meV_per_atom": 94, "cohesive_energy_eV_per_atom": 4.63, "band_gap_eV": 0.0, "states_at_fermi_level_per_eV_per_atom": 0.84, "unenhanced_sommerfeld_coefficient_mJ_per_K2_per_mol_of_atoms": 1.99, "density_g_per_cm3": 8.33, "volume_Å3_per_atom": 11.21, "magnetic_order": "antiferromagnetic", "kind_of_order_is_decided_in_this_method": true, "net_moment_μB_per_formula_unit": 0.0, "dimensions_of_bonding": 3, "is_polar": false, "nearest_neighbours_Å": {"V–Ni": 2.42, "Cr–Ni": 2.49}, "neighbours": {"V": "10 Ni at 2.42 to 2.61 Å and 2 Cr at 2.60 Å [cuboctahedron]", "Cr": "8 Ni (4 at 2.49, 2 at 2.50 and 2 at 2.54 Å) and 4 V at 2.60 Å [cuboctahedron]", "Ni1": "3 V (1 at 2.46 and 2 at 2.49 Å), 1 Cr at 2.50 Å and 8 Ni (3 at 2.51, 4 at 2.52 and 1 at 2.56 Å) [cuboctahedron]", "Ni2": "3 Cr (2 at 2.49 and 1 at 2.54 Å), 5 Ni (2 at 2.50, 2 at 2.52 and 1 at 2.53 Å) and 4 V (2 at 2.52, 1 at 2.59 and 1 at 2.61 Å) [cuboctahedron]", "Ni3": "3 V (2 at 2.42 and 1 at 2.46 Å) and 9 Ni (4 at 2.51, 2 at 2.52 and 3 at 2.53 Å) [cuboctahedron]"}, "shortest_distances_of_other_pairs_Å": {"V–V": 3.52, "Cr–Cr": 3.52}, "lowest_mixture_of_other_formulas": [{"formula": "VNi3", "space_group": "I4/mmm", "share_of_atoms": 0.889, "formation_energy_eV_per_atom": -0.223, "structure_is_from": "the Materials Project"}, {"formula": "Cr", "share_of_atoms": 0.111}], "energy_above_that_mixture_meV_per_atom": 94}, "structure": {"cell": {"a": 7.986, "b": 3.521, "c": 7.567, "beta": 108.42}, "sites": [["V", "4i", 0.3212, 0, 0.7628], ["Cr", "2a", 0, 0, 0], ["Ni", "4i", -0.0037, 0, 0.668], ["Ni", "4i", 0.3346, 0, 0.1089], ["Ni", "4i", 0.3347, 0, 0.4426]], "relaxed_in": "r²SCAN", "before_relaxation": {"source": "a calculated one from the Alexandria database", "space_group": "C2/m", "cell": {"a": 8.107, "b": 3.52, "c": 7.61, "beta": 109.83}, "sites": [["V", "4i", 0.3318, 0, 0.7739], ["Cr", "2a", 0, 0, 0], ["Ni", "4i", 0.0013, 0, 0.6696], ["Ni", "4i", 0.3337, 0, 0.1076], ["Ni", "4i", 0.3346, 0, 0.4445]]}}, "run_times": {"relaxation_and_ground_state": ["The learned potential PET-OMat, first guess at the structure, which DFT may not use (9 atoms): 11 s on 4 vCPUs (AMD EPYC).", "r²SCAN single point (9 atoms, 98 k-points, spin-polarised): 84 s on 4 vCPUs (Intel Xeon).", "r²SCAN relaxation, 2 runs (spin-polarised): 17 s (18 atoms, 192 k-points, 5 steps) and 36 s (9 atoms, 384 k-points, 7 steps) on 16 vCPUs.", "r²SCAN single point, 3 runs (9 atoms, 320 k-points, light settings): from 20 s to 43 s (spin-polarised) on 4 vCPUs (Intel Xeon), summing to 99 s.", "r²SCAN single point, 12 runs (spin-polarised): from 6 s (9 atoms, 400 k-points, light settings) to 2.0 min (36 atoms, 128 k-points, light settings) on 16 vCPUs, summing to 5.6 min.", "r²SCAN single point with band energies, 2 runs (18 atoms, 432 k-points, bands at 166 k-points, spin-polarised): 72 to 76 s each on 16 vCPUs (Intel Xeon).", "Together these used 2.6 vCPU-hours."]}}